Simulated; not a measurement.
{"formula": "Fe4Ir5Zn", "space_group": "P4/mmm", "property": "magnetic ground state among collinear orders", "method": {"name": "r²SCAN", "program": "dft", "known_error": "On metals of V to Ni other than oxides and halides in our tests, it told rightly whether a magnet has a net moment or is an antiferromagnet in 82 of 96, made strong magnets' net moments 14% too large on average, and gave moments to 13 of 22 that have no magnetic order. Its competing phases and elements may have used any of our builds. Put on one zero, their energies agreed within 0.13 meV per atom in nine of ten, but about one magnetic run in fifty ended in another state."}, "notes": ["The moments are spins alone, and a site's is that within a sphere whose radius is about 0.4 of its atom's shortest bond.", "A label such as Fe1 counts that element's sites, in the structure's order.", "The values with spin–orbit coupling rest on a further run, with no atom moved and the spins started along c. All the others leave it out.", "r²SCAN puts the magnetic metals Cr, Fe and Co too low in energy beside many of their compounds, so one that has been made can seem unstable, most of all where that element is among its competing phases.", "Plain r²SCAN's moments in the antiferromagnetic metals that we tested were about right where the measured ones are large, but 1 to 2 μB too high where those are about 2 μB or less. Plain r²SCAN also gives moments, small or large, to many metals that have no magnetic order."], "caution": "Some of these results are doubtful; see the notes after them.", "structure": {"cell": {"a": 2.992, "c": 14.968}, "sites": [["Fe", "2g", 0, 0, 0.1003], ["Fe", "2g", 0, 0, 0.3011], ["Ir", "1c", 0.5, 0.5, 0], ["Ir", "2h", 0.5, 0.5, 0.1996], ["Ir", "2h", 0.5, 0.5, 0.3988], ["Zn", "1b", 0, 0, 0.5]], "relaxed_in": "r²SCAN", "starting_structure": "a calculated one from the Alexandria database"}, "values": {"magnetic_order": "antiferromagnetic", "kind_of_order_is_decided_in_this_method": true, "net_moment_μB_per_formula_unit": 0.0, "site_moments_μB": {"Fe1": [3.35, -3.35], "Fe2": [3.38, -3.38]}, "with_spin_orbit": {"sizes_of_spin_moments_μB": {"Fe": 3.35}}, "without_it_on_the_same_k_points": {"sizes_of_spin_moments_μB": {"Fe": 3.37}}, "list_of_orders": [{"order": "the ground state's order (spins opposed in all of the Fe2–Fe2 pairs at 3.01 Å, all of the Fe1–Fe1 pairs at 3.01 Å and all of the Fe2–Fe2 pairs at 5.93 Å)", "energy_meV_per_magnetic_atom": -60}, {"order": "spins opposed in all of the Fe2–Fe2 pairs at 3.01 Å, all of the Fe1–Fe1 pairs at 3.01 Å and none of the Fe2–Fe2 pairs at 5.93 Å", "energy_meV_per_magnetic_atom": -59}, {"order": "spins opposed in none of the Fe2–Fe2 pairs at 3.01 Å, 1/5 of the Fe1–Fe1 pairs at 3.01 Å and none of the Fe2–Fe2 pairs at 5.93 Å", "energy_meV_per_magnetic_atom": -32}, {"order": "parallel spins", "energy_meV_per_magnetic_atom": 0}]}, "ground_state": {"method": "r²SCAN", "program": "dft", "energy_above_hull_meV_per_atom": 11}, "notes_on_the_results": {"notes": ["By their coarse meshes of k-points, the list's energies can be several meV off.", "The crystal's relaxation moved far from the starting structure.", "Spins are opposed in all of the Fe2–Fe2 pairs at 2.99 Å and in all of the Fe1–Fe1 pairs at 2.99 Å.", "This is the lowest state found from 34 collinear starts. The list's distances and energies, per Fe, are from rougher runs with fewer k-points, on the structure relaxed from parallel spins. With the two compared states relaxed and with the full k-points, this state lies 72 meV per Fe below parallel spins. The list leaves out further states, from −19.8 up."]}}